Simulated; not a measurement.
{"material": "Hf0.5Zr0.5O2 with Mg on 6.25% of the cation sites and compensating vacancies on 3.12% of the O sites, as a (001) film at 0% biaxial strain", "series": ["Hf0.5Zr0.5O2 with n Mg on cation sites and n anion vacancies, in a cell of 32 formula units, as a (001) film at 0% strain: the number n changes", "Hf0.5Zr0.5O2 with 2 X on cation sites and 2 anion vacancies, in a cell of 32 formula units, as a (001) film at 0% strain: the element X changes", "Fluorite oxides with 2 Mg on cation sites and 2 anion vacancies, in a cell of 32 formula units, as a (001) film at 0% strain: the host changes", "Hf0.5Zr0.5O2 with 2 Mg on cation sites and 2 anion vacancies, in a cell of 32 formula units, as a (001) film: the strain changes"], "method": "Plane-wave PAW DFT in our DFT code, with static nuclei, in a neutral periodic cell of 32 formula units, Hf15Zr15Mg2O62. Structures were searched with the learned potential PET-MAD, which also proposed the steps, and relaxed on r²SCAN+rVV10's forces at the k-point (¼, ¼, ¼). Values in r²SCAN, PBEsol and LDA are each relaxed again in that functional, on its own lattice, and HSE06's are single points on the r²SCAN+rVV10 structures. Energies, gaps and charges are taken on four k-points that include Γ, after a search for lower electronic states, which also tries spin in the main method, and in the others if the gap is narrow. A gap is between the last filled and the first empty level there, a defect's included. The smooth cutoff is centred at 570 eV, or 510 eV in HSE06. The film is a bulk cell with no surfaces, whose plane is held at this strain from the same composition's stress-free polar phase (positive is tensile). It can stretch and shear out of that plane. The polar phase's long axis is a, its polar and spacer layers alternate along b, and its polar axis is c. Space groups are those of the pure oxides. The starting state was tested for a plateau by relaxing its atoms further, towards 0.001 eV/Å, and then its cell if they moved, and any fall of over 0.5 meV per formula unit was kept. The reversed states and any minimum on a route weren't tested so. The cations are in one fixed quasi-random arrangement. Coordinations are Hoppe's effective ones, with their weighted bond lengths. The dopants' and vacancies' sites aren't searched again in the reversed state, so it can differ in energy. Uniform reversal is a climbing elastic band on which the rows of anions along c are held in step, as is the ions' net shift along a and b. The atoms are otherwise free. A barrier is its top over the starting state. That top wasn't tested for a second unstable direction, so a lower way may lie beside it. The polarisation is half the charge that a reversal moves along c, by Berry phases. Those phases, and the images' and the reversed state's energies, are at (¼, ¼, ¼). The steepest slope is the field along c at which the band's own path would run downhill throughout. Nothing is relaxed in a field, so it only estimates the intrinsic coercive field. Real films switch by nuclei and moving walls, at lower fields. The free path holds no atoms, and its barrier depends on the cell's size. It was searched with PET-MAD, on which its way between the saddles rests. The other methods have only the saddle that is highest in the main one.", "known_errors": ["The checks against measurements give mean differences, for r²SCAN+rVV10 unless another method is named. Our marks were set beforehand. A value's is in brackets, and changes between compositions or stresses have to be within 50% of their size, with 80% going the right way.", "The polarisation by the tetragonal route, against spontaneous ones inferred from Y-doped HfO2 films: 12% off on 3 values (mark 20%). This met our marks.", "That polarisation, against √3 times the remanent one of (111) HfO2 films with Ce, Y or Zr: 2.1 times as large on 5 values (mark 20%); the changes are 46% off; 2 of 2 go the right way. This missed our marks. A remanent value counts only the part of a film that is polar and switches.", "The steepest slope of a uniform reversal's energy against its polarisation, on the route where it's least, against the coercive fields along c of (111) HfO2 films with Ce, Y or Zr: 7.7 times as large on 5 values (mark 50%). This missed our marks. Films switch by nuclei and moving walls.", "Barriers have no measured values. Other dopants weren't checked, nor the effects of vacancies or strain.", "VASP's r²SCAN+rVV10 differs by 4% on 22 barriers (of 74 meV per formula unit on average).", "In undoped crystals, on 24 barriers (of 106 meV per formula unit on average), the differences from the RPA are 5% for r²SCAN+rVV10, 7% for r²SCAN, 5% for PBEsol, 9% for LDA and 12% for HSE06.", "The free path is searched twice, the second time harder, and the lower sound one is kept. ", "Our DFT code warns that the Berry phases' mesh is coarse, but 2×2×4 k-points changed 15 polarisations by 0.3% at most.", "Another quasi-random arrangement of the dopants changed 48 uniform barriers by 11% on average, and 37 meV per formula unit at most."], "starting_state": {"r²SCAN+rVV10": {"a_b_c_A": [5.22, 5.045, 5.078], "angles_deg": [90.5, 90.3, 90.0], "volume_per_cation_site_A3": 33.43, "by_element": {"Mg": {"coordination": 5.1, "bond_A": 2.075, "bader_charge_e": 1.77}, "Hf": {"coordination": 6.6, "bond_A": 2.123, "bader_charge_e": 2.72}, "Zr": {"coordination": 6.6, "bond_A": 2.141, "bader_charge_e": 2.69}, "O": {"coordination": 3.4, "bond_A": 2.129, "bader_charge_e": -1.37}}, "mean_anion_shifts_from_fluorite_A": {"tetragonal_along_a": 0.313, "polar_along_c": 0.242, "antipolar_along_c": 0.248}, "mean_stress_in_the_plane_GPa": 0.1}, "gap_eV": {"r²SCAN+rVV10": 4.26, "HSE06": 5.38}}, "uniform_reversal": {"by the tetragonal structure": {"motion": "The threefold oxygens go back through their fluorite sites, and the same layers end polar.", "barrier_meV_per_formula_unit": {"r²SCAN+rVV10": 37.5, "r²SCAN": 38.1, "PBEsol": 35.6, "LDA": 32.1, "HSE06": 36.3}, "polarisation_uC_per_cm2": {"r²SCAN+rVV10": 45.6, "r²SCAN": 44.4, "PBEsol": 46.3, "LDA": 47.5}, "steepest_slope_as_a_field_there_and_back_MV_per_cm": {"r²SCAN+rVV10": [11.0, 8.8], "r²SCAN": [10.7, 8.5], "PBEsol": [11.2, 8.5], "LDA": [10.3, 8.2]}, "reversed_state's_energy_meV_per_formula_unit": {"r²SCAN+rVV10": 6.8, "r²SCAN": 6.0, "PBEsol": 5.6, "LDA": 6.8}, "r²SCAN+rVV10": {"tetragonal_minimum": "a distorted one, in which only 44% of the Hf and Zr that could have eight bonds keep them", "anions'_mean_travel_against_the_cations_A": 0.496, "effective_charge_of_an_anion_over_that_travel_e": -1.98, "images": {"charge_switched_uC_per_cm2": [0.0, 6.7, 14.7, 23.8, 30.7, 37.4, 44.2, 49.1, 55.4, 62.8, 74.4, 83.9, 91.1], "energy_meV_per_formula_unit": [0.0, 8.7, 26.6, 35.3, 30.8, 21.1, 14.1, 20.8, 32.6, 37.5, 31.2, 16.0, 6.8], "largest_force_left_eV_per_A": 0.04}}, "top": {"r²SCAN+rVV10": {"a_b_c_A": [5.22, 5.045, 5.076], "angles_deg": [90.4, 89.5, 90.0], "volume_per_cation_site_A3": 33.42, "by_element": {"Mg": {"coordination": 4.8, "bond_A": 2.108, "bader_charge_e": 1.77}, "Hf": {"coordination": 6.3, "bond_A": 2.114, "bader_charge_e": 2.72}, "Zr": {"coordination": 6.5, "bond_A": 2.144, "bader_charge_e": 2.69}, "O": {"coordination": 3.3, "bond_A": 2.13, "bader_charge_e": -1.37}}, "mean_anion_shifts_from_fluorite_A": {"tetragonal_along_a": 0.265, "polar_along_c": -0.094, "antipolar_along_c": -0.089}, "mean_stress_in_the_plane_GPa": 0.1}, "gap_eV": {"r²SCAN+rVV10": 4.5, "HSE06": 5.63}}}, "with the layers changing roles": {"motion": "The spacer layers turn polar as the polar ones turn into spacers. Halfway is the Pbcn structure, or the tetragonal one where the antipolar shift vanishes.", "barrier_meV_per_formula_unit": {"r²SCAN+rVV10": 52.1, "r²SCAN": 51.2, "PBEsol": 50.2, "LDA": 40.9, "HSE06": 51.2}, "polarisation_uC_per_cm2": {"r²SCAN+rVV10": 45.0, "r²SCAN": 43.6, "PBEsol": 45.7, "LDA": 39.2}, "steepest_slope_as_a_field_there_and_back_MV_per_cm": {"r²SCAN+rVV10": [9.0, 4.0], "r²SCAN": [9.1, 3.9], "PBEsol": [9.0, 3.6], "LDA": [8.4, 1.4]}, "reversed_state's_energy_meV_per_formula_unit": {"r²SCAN+rVV10": 39.9, "r²SCAN": 38.4, "PBEsol": 39.0, "LDA": 39.2}, "antipolar_shift_near_halfway_A": {"r²SCAN+rVV10": 0.02, "r²SCAN": 0.02, "PBEsol": 0.02, "LDA": 0.01}, "r²SCAN+rVV10": {"anions'_mean_travel_against_the_cations_A": 0.49, "effective_charge_of_an_anion_over_that_travel_e": -1.98, "images": {"charge_switched_uC_per_cm2": [0.0, 5.7, 11.8, 14.9, 19.5, 25.4, 32.6, 40.7, 51.0, 59.1, 66.5, 70.2, 79.7, 85.3, 90.0], "energy_meV_per_formula_unit": [0.0, 4.9, 15.5, 21.5, 28.3, 33.9, 36.4, 35.4, 36.4, 45.0, 51.4, 52.2, 47.0, 42.5, 39.9], "largest_force_left_eV_per_A": 0.08}}, "top": {"r²SCAN+rVV10": {"a_b_c_A": [5.22, 5.045, 5.077], "angles_deg": [90.1, 89.2, 90.0], "volume_per_cation_site_A3": 33.43, "by_element": {"Mg": {"coordination": 4.9, "bond_A": 2.101, "bader_charge_e": 1.77}, "Hf": {"coordination": 6.3, "bond_A": 2.111, "bader_charge_e": 2.73}, "Zr": {"coordination": 6.3, "bond_A": 2.135, "bader_charge_e": 2.69}, "O": {"coordination": 3.3, "bond_A": 2.125, "bader_charge_e": -1.37}}, "mean_anion_shifts_from_fluorite_A": {"tetragonal_along_a": 0.287, "polar_along_c": -0.134, "antipolar_along_c": 0.121}, "mean_stress_in_the_plane_GPa": -0.6}, "gap_eV": {"r²SCAN+rVV10": 4.32, "HSE06": 5.44}}}, "across the cation planes": {"motion": "The threefold oxygens go on through a plane of cations, by the Pbcm structure. That moves charge the opposite way to the other two routes.", "barrier_meV_per_formula_unit": {"r²SCAN+rVV10": 161.3, "r²SCAN": 169.7, "PBEsol": 158.7, "LDA": 159.6, "HSE06": 183.4}, "polarisation_uC_per_cm2": {"r²SCAN+rVV10": 69.4, "r²SCAN": 70.0, "PBEsol": 68.9, "LDA": 69.5}, "steepest_slope_as_a_field_there_and_back_MV_per_cm": {"r²SCAN+rVV10": [20.7, 14.2], "r²SCAN": [21.4, 14.8], "PBEsol": [20.7, 14.8], "LDA": [22.7, 14.6]}, "reversed_state's_energy_meV_per_formula_unit": {"r²SCAN+rVV10": 18.8, "r²SCAN": 18.6, "PBEsol": 17.1, "LDA": 18.8}, "r²SCAN+rVV10": {"anions'_mean_travel_against_the_cations_A": 0.749, "effective_charge_of_an_anion_over_that_travel_e": -2.0, "images": {"charge_switched_uC_per_cm2": [0.0, 7.5, 17.8, 29.8, 45.6, 64.6, 85.1, 104.2, 120.5, 131.6, 138.8], "energy_meV_per_formula_unit": [0.0, 9.4, 48.2, 98.7, 144.7, 161.2, 145.0, 100.1, 53.3, 27.6, 18.8], "largest_force_left_eV_per_A": 0.06}}, "top": {"r²SCAN+rVV10": {"a_b_c_A": [5.22, 5.045, 4.994], "angles_deg": [89.2, 90.0, 90.0], "volume_per_cation_site_A3": 32.88, "by_element": {"Mg": {"bond_A": 2.08, "bader_charge_e": 1.76}, "Hf": {"coordination": 6.1, "bond_A": 2.115, "bader_charge_e": 2.71}, "Zr": {"coordination": 6.1, "bond_A": 2.122, "bader_charge_e": 2.67}, "O": {"coordination": 3.1, "bond_A": 2.108, "bader_charge_e": -1.36}}, "mean_anion_shifts_from_fluorite_A": {"tetragonal_along_a": 0.328, "polar_along_c": 0.577, "antipolar_along_c": 0.576}, "mean_stress_in_the_plane_GPa": 0.5}, "gap_eV": {"r²SCAN+rVV10": 3.84, "HSE06": 4.9}}}}, "easiest_uniform_route": {"r²SCAN+rVV10": "by the tetragonal structure", "r²SCAN": "by the tetragonal structure", "PBEsol": "by the tetragonal structure", "LDA": "by the tetragonal structure", "HSE06": "by the tetragonal structure"}, "lowest_free_path_found": {"search": "PET-MAD relaxed 14 paths, towards 3 reversed states. The one that was kept, by its r²SCAN+rVV10 top, began as the route by the tetragonal structure, taken as a moving front. It has 2 high summits in PET-MAD, of which r²SCAN+rVV10 refined 1.", "barrier_meV_per_formula_unit": {"r²SCAN+rVV10": 28.3, "r²SCAN": 28.8, "PBEsol": 27.3, "LDA": 22.4, "HSE06": 29.3}, "r²SCAN+rVV10": {"barrier_eV_per_cell": 0.91, "barrier_over_the_lowest_uniform_one": 0.75, "rows_of_oxygen_at_the_top": {"under a fifth of the way": 0, "on their way": 8, "over four fifths of the way": 0}}, "top": {"r²SCAN+rVV10": {"a_b_c_A": [5.22, 5.045, 5.069], "angles_deg": [90.2, 90.6, 90.0], "volume_per_cation_site_A3": 33.37, "by_element": {"Mg": {"coordination": 5.2, "bond_A": 2.109, "bader_charge_e": 1.77}, "Hf": {"coordination": 6.3, "bond_A": 2.118, "bader_charge_e": 2.73}, "Zr": {"coordination": 6.6, "bond_A": 2.15, "bader_charge_e": 2.69}, "O": {"coordination": 3.3, "bond_A": 2.133, "bader_charge_e": -1.37}}, "mean_anion_shifts_from_fluorite_A": {"tetragonal_along_a": 0.266, "polar_along_c": 0.07, "antipolar_along_c": 0.061}, "mean_stress_in_the_plane_GPa": 0.9}, "gap_eV": {"r²SCAN+rVV10": 4.58, "HSE06": 5.71}}}, "changes": {"from": "Hf0.5Zr0.5O2 with Mg on 6.25% of the cation sites and compensating vacancies on 3.12% of the O sites, stress-free", "the barrier to uniform reversal by the tetragonal structure, in meV per formula unit": {"r²SCAN+rVV10": 4.6, "r²SCAN": 3.9, "PBEsol": 3.8, "HSE06": 3.0, "methods_agree_on_the_sign": "yes"}, "the barrier to uniform reversal with the layers changing roles, in meV per formula unit": {"r²SCAN+rVV10": 0.2, "r²SCAN": 0.0, "PBEsol": 0.4, "LDA": -8.4, "HSE06": 0.1, "methods_agree_on_the_sign": "too close to tell"}, "the barrier to uniform reversal across the cation planes, in meV per formula unit": {"r²SCAN+rVV10": 3.4, "r²SCAN": 3.2, "PBEsol": 3.3, "LDA": 3.6, "HSE06": 2.8, "methods_agree_on_the_sign": "yes"}, "the barrier on the lowest free path found, in meV per formula unit": {"r²SCAN+rVV10": 2.5, "r²SCAN": 2.9, "PBEsol": 3.4, "LDA": 1.7, "HSE06": 6.0, "methods_agree_on_the_sign": "too close to tell"}, "the polarisation that reverses by the tetragonal structure, in μC/cm²": {"r²SCAN+rVV10": 0.1, "r²SCAN": 0.0, "PBEsol": 0.0, "LDA": -0.2, "methods_agree_on_the_sign": "too close to tell"}, "the polarisation that reverses across the cation planes, in μC/cm²": {"r²SCAN+rVV10": -0.1, "r²SCAN": 0.0, "PBEsol": 0.0, "LDA": 0.1, "methods_agree_on_the_sign": "too close to tell"}}, "r²SCAN+rVV10_structure_at_the_top_by_the_tetragonal_structure": {"cell_A": [[10.44, 0.0, 0.0], [0.0, 10.091, 0.0], [0.084, -0.079, 10.152]], "fractional_positions": {"Mg": "0.9932 0.0328 0.0163; 0.2511 0.4994 0.2876", "Hf": "0.9921 0.0123 0.5216; 0.0127 0.2441 0.7722; 0.0012 0.4879 0.5090; 0.9870 0.7399 0.2787; 0.2444 0.2576 0.5212; 0.2394 0.7592 0.4931; 0.5052 0.2497 0.2776; 0.5088 0.2554 0.7708; 0.4808 0.5064 0.0403; 0.4915 0.4979 0.5208; 0.5067 0.7354 0.2868; 0.7391 0.0072 0.7680; 0.7390 0.2372 0.0204; 0.7418 0.2482 0.5190; 0.7380 0.7388 0.0349", "Zr": "0.0036 0.2426 0.2629; 0.9972 0.5106 0.0201; 0.0230 0.7386 0.7511; 0.2556 0.0155 0.2730; 0.2558 0.0078 0.7771; 0.2482 0.2569 0.0287; 0.2599 0.5014 0.7707; 0.2485 0.7474 0.0087; 0.4861 0.0015 0.0262; 0.4882 0.9982 0.5264; 0.5201 0.7347 0.7800; 0.7525 0.9988 0.2681; 0.7558 0.4946 0.2666; 0.7701 0.5031 0.7733; 0.7542 0.7518 0.5285", "O": "0.1395 0.1212 0.1418; 0.1018 0.1171 0.3902; 0.1454 0.1210 0.6393; 0.1085 0.1220 0.8871; 0.0879 0.3792 0.1373; 0.1461 0.3703 0.3973; 0.0988 0.3754 0.6438; 0.1653 0.3658 0.8885; 0.1138 0.6717 0.1286; 0.0991 0.6231 0.3917; 0.1651 0.6300 0.6383; 0.1159 0.6122 0.8820; 0.1453 0.8620 0.3407; 0.0926 0.8653 0.6064; 0.1319 0.8687 0.8828; 0.3944 0.1334 0.1591; 0.3513 0.1260 0.4124; 0.4005 0.1187 0.6652; 0.3517 0.1266 0.9106; 0.3412 0.3950 0.1432; 0.4009 0.3707 0.3975; 0.3503 0.3692 0.6454; 0.4161 0.3822 0.8927; 0.3867 0.6541 0.1447; 0.3612 0.6269 0.4018; 0.4142 0.6166 0.6594; 0.3642 0.6254 0.8994; 0.3101 0.9089 0.1055; 0.3970 0.8833 0.3682; 0.3357 0.8839 0.6156; 0.4068 0.8801 0.8711; 0.6404 0.1096 0.1449; 0.5995 0.1156 0.3960; 0.6438 0.1227 0.6427; 0.5972 0.1153 0.8962; 0.5882 0.3542 0.1205; 0.6554 0.3581 0.3709; 0.5944 0.3641 0.6214; 0.6781 0.3463 0.8576; 0.6310 0.6129 0.1594; 0.6097 0.6154 0.4122; 0.6635 0.6301 0.6610; 0.6154 0.6088 0.9114; 0.5865 0.8576 0.1336; 0.6535 0.8609 0.3835; 0.5991 0.8709 0.6399; 0.6748 0.8624 0.8893; 0.8845 0.1430 0.1369; 0.8512 0.1283 0.3872; 0.8932 0.1424 0.6347; 0.8556 0.1163 0.8854; 0.8324 0.3943 0.1042; 0.9039 0.3848 0.3645; 0.8408 0.3937 0.6106; 0.9238 0.3998 0.8631; 0.8789 0.6266 0.1467; 0.8522 0.6297 0.3909; 0.9103 0.6269 0.6341; 0.8670 0.6586 0.8920; 0.8628 0.8790 0.1311; 0.8967 0.8792 0.4017; 0.8568 0.8794 0.6684"}}, "run_times": ["tighter r²SCAN+rVV10 relaxations of the phases in our DFT code, 6 runs (94 atoms): 50 to 104 s each on 8 vCPUs (AMD EPYC 9755, Intel Xeon).", "one route's r²SCAN+rVV10 relaxations and elastic bands in our DFT code, with starts and steps from PET-MAD, 4 runs (94 atoms): 681 to 1,627 s each on 8 vCPUs (AMD EPYC 9755).", "a search for paths with PET-MAD, and its r²SCAN+rVV10 saddles in our DFT code, 2 runs (94 atoms): 1,371 to 2,097 s each on 16 vCPUs (AMD EPYC 9755).", "r²SCAN+rVV10 single points in our DFT code, with a search for lower electronic states and Bader charges (94 atoms): 2,092 s on 8 vCPUs (AMD EPYC 9755).", "the phases, bands and saddle relaxed again in r²SCAN, in our DFT code, with steps from PET-MAD (94 atoms): 2,116 s on 8 vCPUs (AMD EPYC 9755).", "tighter r²SCAN relaxations of the phases in our DFT code (94 atoms): 306 s on 8 vCPUs (AMD EPYC 9755).", "r²SCAN single points in our DFT code, with a search for lower electronic states (94 atoms): 775 s on 8 vCPUs (AMD EPYC 9755).", "the phases, bands and saddle relaxed again in PBEsol, in our DFT code, with steps from PET-MAD (94 atoms): 1,451 s on 8 vCPUs (AMD EPYC 9755).", "tighter PBEsol relaxations of the phases in our DFT code (94 atoms): 213 s on 8 vCPUs (AMD EPYC 9755).", "PBEsol single points in our DFT code, with a search for lower electronic states (94 atoms): 234 s on 8 vCPUs (AMD EPYC 9755).", "the phases, bands and saddle relaxed again in LDA, in our DFT code, with steps from PET-MAD (94 atoms): 2,360 s on 8 vCPUs (AMD EPYC 9755).", "tighter LDA relaxations of the phases in our DFT code (94 atoms): 233 s on 8 vCPUs (AMD EPYC 9755).", "LDA single points in our DFT code, with a search for lower electronic states (94 atoms): 187 s on 8 vCPUs (AMD EPYC 9755).", "HSE06 single points in our DFT code, with a search for lower electronic states (94 atoms): 72 s on one H100.", "r²SCAN+rVV10 single points in our DFT code, with a search for lower electronic states and Berry phases (94 atoms): 2,801 s on 8 vCPUs (AMD EPYC 9755).", "r²SCAN single points in our DFT code, with a search for lower electronic states and Berry phases (94 atoms): 2,726 s on 8 vCPUs (AMD EPYC 9755).", "PBEsol single points in our DFT code, with a search for lower electronic states and Berry phases (94 atoms): 609 s on 8 vCPUs (AMD EPYC 9755).", "LDA single points in our DFT code, with a search for lower electronic states and Berry phases (94 atoms): 699 s on 8 vCPUs (AMD EPYC 9755)."]}